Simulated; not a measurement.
{"formula": "ScTiIrCu", "space_group": "F-43m", "property": "Mössbauer parameters", "of": {"nucleus": "193Ir"}, "method": {"name": "r²SCAN", "program": "dft", "known_error": "In our tests its isomer shifts missed 7 measured ones by 0.12 mm/s on average, of a range of 2.5, but none was in an alloy."}, "notes": ["The parameters are for atoms at rest. They are calculated with harder PAW data than usual. Velocities are for the γ ray of 73 keV.", "The isomer shift is against Ir metal, from the density at the nucleus by a straight line that is fitted to the measured shifts of 7 sites. So few sites make the known error itself unsure, and five of them are complex ions, which we calculated in salts of our own choice.", "The values leave out spin–orbit coupling."], "values": {"sites": {"Ir": {"isomer_shift_mm_per_s": 2.29, "quadrupole_splitting_mm_per_s": 0}}}, "structure": {"cell": {"a": 6.3}, "sites": [["Sc", "4a", 0, 0, 0], ["Ti", "4b", 0.5, 0.5, 0.5], ["Ir", "4c", 0.25, 0.25, 0.25], ["Cu", "4d", 0.75, 0.75, 0.75]], "relaxed_in": "r²SCAN", "starting_structure": "a calculated one from the Alexandria database"}, "ground_state": {"method": "r²SCAN", "program": "dft", "energy_above_hull_meV_per_atom": 67, "magnetic_order": "none"}, "notes_on_the_results": {"notes": ["By Löwdin's projections, Ir's d orbitals hold 8.07 electrons. These counts move charge from anions to cations, so they compare only between sites with like neighbours, and to about 0.03 electron."]}, "run_times": {"this_property": ["r²SCAN single point with electric field gradients, 2 runs (4 atoms, 800 eV cutoff): 26 s (18×18×18 k-mesh) and 54 s (25×25×25 k-mesh) on 4 vCPUs (AMD EPYC).", "r²SCAN single point (4 atoms, 15×15×15 k-mesh): 9 s on 4 vCPUs (AMD EPYC).", "Together these used 5.9 vCPU-minutes."]}}